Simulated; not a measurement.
{"formula": "MgRuSn2", "space_group": "Cmcm", "property": "Mössbauer parameters", "of": {"nucleus": "119Sn"}, "method": {"name": "r²SCAN", "program": "dft", "known_error": "In our tests its isomer shifts missed 27 measured ones by 0.12 mm/s on average, and its splittings were typically a quarter off, and too large for tin(II)."}, "notes": ["The parameters are for atoms at rest. Velocities are for the γ ray of 23.87 keV. The splitting has the sign of eQVzz, for the excited level's tabulated quadrupole moment Q of −132 mb (Stone, IAEA, INDC(NDS)-0833, 2021).", "The hyperfine field rests on the calculated magnetic order, leaves out its orbital and dipolar parts, and isn't given as a value. At Sb in Pd₂MnSb it was 15% too large (Phys. Rev. C 13, OSTI 7362589).", "The isomer shift is against CaSnO₃ or SnO₂, from the density at the nucleus by a straight line that is fitted to the measured shifts of 27 sites. How well it ranks similar crystals hasn't been tested.", "Spin–orbit coupling is left out, which can move the gradients at and beside Sn. In our tests it moved some heavy elements' by next to nothing, and Bi's in Bi₂Se₃ by over half.", "The gradients are those of the magnetic state, whose order, uneven filling of the orbitals or slight distortion can give a site a gradient or an asymmetry that the structure's symmetry forbids."], "caution": "The crystal's structure or ground state is in some doubt; see the notes after the results.", "values": {"sites": {"Sn": {"isomer_shift_mm_per_s": 1.79, "quadrupole_splitting_mm_per_s": 1.28, "Vzz_1e21_V_per_m2": -14.9, "asymmetry": 0.44, "Vzz_axis": "at 45° to its shortest bond (to Ru)", "contact_hyperfine_field_T": null}}}, "structure": {"cell": {"a": 3.583, "b": 10.439, "c": 8.488}, "sites": [["Mg", "4c", 0, 0.0563, 0.25], ["Ru", "4c", 0, 0.7728, 0.25], ["Sn", "8f", 0, 0.3628, 0.0382]], "relaxed_in": "r²SCAN", "starting_structure": "a calculated one from the Alexandria database"}, "ground_state": {"method": "r²SCAN", "program": "dft", "energy_above_hull_meV_per_atom": 16, "magnetic_order": "antiferromagnetic"}, "notes_on_the_results": {"notes": ["At Sn the calculation gives a contact hyperfine field of size 0.6 T.", "By Löwdin's projections, Sn's valence shell holds 1.42 s and 2.94 p electrons, of which the p orbital along the axis of Vzz holds 1.13 electrons, and the two across it 0.91 each on average. These counts move charge from anions to cations, so they compare only between sites with like neighbours, and to about 0.03 electron. In our tests such counts followed large changes of a gradient, but not always those of about 10%. In a few test crystals an s electron was worth about +3.6 mm/s of shift, and a p electron −0.4.", "The remaining notes are on the crystal's structure and ground state.", "Only some starts reach its moments, and DFT often gives such a metal moments that the real one lacks, so this one's may not be real."]}, "run_times": {"this_property": ["r²SCAN single point with electric field gradients, 2 runs (16 atoms, spin-polarised): 52 s (280 k-points) and 2.7 min (600 k-points) on 16 vCPUs (AMD EPYC).", "r²SCAN single point (16 atoms, 288 k-points, spin-polarised): 82 s on 16 vCPUs (AMD EPYC).", "Together these used 79 vCPU-minutes."]}}